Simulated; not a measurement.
{"formula": "CsHoZnTe3", "space_group": "Cmcm", "property": "point defect", "of": {"defect": "Al on Zn's site"}, "method": {"name": "DD-RSH-CAM supercell at one k-point, with the atoms held where r²SCAN+rVV10 left them after a search in PBEsol, and corrected for its size", "program": "VASP 6.6.1, with our DFT code for the band gap and the permittivities, and pydefect 0.10.1 for the correction", "known_error": "Seventeen donors' levels were 0.19 eV from measured ones on average, but the six deeper than 0.1 eV were 0.4 off and the worst 1.7."}, "notes": ["Charges from +1 to −1 were calculated, in a supercell of 48 atoms whose images lie 10.6 Å apart. There, at one mean-value k-point, away from Γ, VASP relaxed eleven defect structures with PBEsol, and then, with r²SCAN+rVV10, the best at each charge that the defect held. A relaxation stops, often at its first step in the second functional, once it is predicted to gain under 4 meV more in the first or 8 meV in the second, and that gain is counted. One that runs out of steps may have up to 50 meV left. The size correction (after Kumagai and Oba) uses a static permittivity of 7.1 to 13.7 by axis.", "Only the nearest neighbours are listed, so longer bonds may be left out.", "The remaining notes are on the crystal's structure and ground state.", "Ho is calculated as trivalent, with its 4f electrons held in the core, so their moment and levels are left out. Its PAW file is pslibrary's, regenerated with an added f projector that was set by agreement with VASP.", "The gap in r²SCAN+rVV10 is typically 20 to 30% too narrow, by our tests.", "With spin–orbit coupling a gap in r²SCAN+rVV10 is usually too narrow, so it needn't be nearer the real one than the gap without.", "The ground state's values with spin–orbit coupling are our DFT code's without it, plus the changes that VASP finds in r²SCAN, since our DFT code can't add it with our PAW files that hold 4f electrons in the core."], "caution": "The crystal's structure or ground state is in some doubt; see the notes after the results.", "structure": {"cell": {"a": 4.364, "b": 16.744, "c": 11.568}, "sites": [["Cs", "4c", 0, 0.2554, 0.25], ["Ho", "4a", 0, 0, 0], ["Zn", "4c", 0, 0.5402, 0.25], ["Te", "4c", 0, 0.9419, 0.25], ["Te", "8f", 0, 0.3775, 0.5562]], "relaxed_in": "r²SCAN+rVV10", "starting_structure": "a measured one from the Crystallography Open Database"}, "values": {"host_band_gap_eV": 2.43, "stable_charges": [1, -1], "transition_levels": [{"charges": "+1/-1", "above_valence_band_eV": 2.19, "below_conduction_band_eV": 0.24}]}, "ground_state": {"method": "r²SCAN+rVV10", "program": "our DFT code", "energy_above_hull_meV_per_atom": 0, "magnetic_order_without_4f_moments": "none"}, "notes_on_the_results": {"notes": ["VASP then ran DD-RSH-CAM on two of the defect's structures and on the perfect cell, with the atoms held. Those are the states that were stable in r²SCAN or might become so, and the hybrid hasn't tested any other charge. The valence-band top is the perfect cell's highest level, moved by r²SCAN's step from its k-point to the true top, and the gap of 2.4 eV is DD-RSH-CAM's by our DFT code. These values leave out spin–orbit coupling, which narrows the ground state's gap by 0.23 eV. The 4f electrons of Ho are held in the core, so any band edge, level or trapping that they would bring is left out. DD-RSH-CAM's share of exact exchange falls from 100% at short range to 16% at long range, which is the inverse of the crystal's electronic permittivity, and is half way between at 0.4 Å.", "As the Fermi level rises through the gap, the defect's charge goes from +1 to −1. (+1/−1) lies 2.19 eV above the valence-band top and 0.24 eV below the conduction-band bottom. It takes more than one electron at once (negative U), and there the charge 0 lies 0.19 eV higher by a hydrogen-like estimate.", "Counting from the valence-band top, the study from r²SCAN+rVV10's energies, in HSE06's gap of 2.1 eV, has (+1/−1) at 1.89 eV. That puts (+1/−1) 0.18 eV below HSE06's conduction-band bottom.", "At a charge of +1, it has 4 Te at 2.61 to 2.69 Å, where Zn had 4 Te at 2.63 to 2.73 Å. At a charge of −1, it has 4 Te at 2.70 to 2.89 Å and 2 Ho at 3.07 to 3.10 Å, where Zn had 4 Te at 2.63 to 2.73 Å, and lies 0.5 Å off the site.", "The remaining notes are on the crystal's structure and ground state.", "The ground state's band edges weren't searched for again with spin–orbit coupling, so its gap with that may be too wide."]}, "run_times": {"this_property": ["Our DFT code, r²SCAN DFPT permittivity and Born charges with their ground state (12 atoms, 48 k-points, 768-point k-mesh for the field's response in a reduced basis): 4.5 min on 16 vCPUs (AMD EPYC).", "Our DFT code, RPA@r²SCAN dielectric matrix at one q-point with its ground state (12 atoms, 3 k-points, 1,763 empty bands, 150 eV screening cutoff): 36 s on 16 vCPUs (AMD EPYC).", "Our DFT code, DD-RSH-CAM single point (12 atoms, 24 k-points): 79 s on 16 vCPUs (AMD EPYC).", "Our DFT code, DD-RSH-CAM's screened stand-in single point with band energies (12 atoms, 24 k-points, bands at 1 k-point): 3.1 min on 16 vCPUs (Intel Xeon).", "Our DFT code, r²SCAN single point, 2 runs (12 atoms): 16 s (24 k-points) and 21 s (120 k-points) on 4 vCPUs (AMD EPYC).", "Our DFT code, r²SCAN single point with band energies (12 atoms, 24 k-points, bands at 49 k-points): 11 s on 16 vCPUs (Intel Xeon).", "Our DFT code, r²SCAN single point with band energies (12 atoms, 24 k-points, bands at 8 k-points): 17 s on 4 vCPUs (AMD EPYC).", "Our DFT code, HSE06 single point with band energies (12 atoms, 24 k-points, bands at 1 k-point): 3.4 min on 16 vCPUs (AMD EPYC).", "Our DFT code, r²SCAN single point with band energies (12 atoms, 81 k-points, bands at 4 k-points): 23 s on 4 vCPUs (AMD EPYC).", "Our DFT code, r²SCAN DFPT Γ-point phonons, permittivity and Born charges with their ground state (12 atoms, 48 k-points, 768-point k-mesh for the field's response in a reduced basis): 18 min on 16 vCPUs (AMD EPYC).", "pydefect, finite-size charge corrections, 12 runs: 2 to 3 s each on 4 vCPUs, summing to 26 s.", "Its runs, timed or not, include those on the perfect crystal, and the semilocal search for the defect's structures."]}}